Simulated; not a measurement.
{"material": "monolayer WSSe (Se side down) on Cu(111)", "family": "contacts to monolayer semiconductors", "design": {"channel": "Se-down-WSSe", "contact": "Cu", "face": null}, "system": "monolayer WSSe (Se side down) on Cu(111)", "channel": "WSSe (Se side down)", "contact": "Cu", "contact_structure": "fcc", "contact_face": "(111)", "method": "One unstrained sheet on a slab of the contact, relaxed in r²SCAN+rVV10 by our DFT code, with 0.1 eV of Gaussian smearing, from a structure that the learned potential PET-MAD had chosen and relaxed. The free sheet's HSE06 band edges, with spin–orbit shifts from r²SCAN in VASP, are placed by the electrostatic potential at the sheet's innermost atoms. The values are the cells' weighted mean.", "check_against_measurements": {"summary": "Against published spectra of 18 monolayers on clean conductors (such as those of Bruix et al.), hole barriers were 0.20 eV off (root mean square, and 0.64 at worst), and the change from one channel to another 0.13 eV off, while three monolayer transistors' electron barriers (Xing et al. and Liu et al.) were 0.16 to 0.63 eV under the calculated ones. The change from one contact to another is much less sure: in those spectra it was 0.23 eV off, no better than predicting no change (0.20), and in devices, mostly of thicker flakes that were calculated as one sheet, it was 0.34 eV off against 0.42, a gain that rests on one laboratory's series, with only 5 of 14 large calculated changes measured at half their size or more. One more measured contact gave no result, as its relaxation didn't settle. A later comparison, with one spectrum each of MoSSe, WSSe, PtTe₂, phosphorene, arsenene and PbI₂ (such as that of Sakano et al.), was worse: their hole barriers were 0.38 eV off (0.73 for phosphorene), and a change of channel 0.41 eV, against 0.73 for predicting none. Beyond those, only the dichalcogenides of Mo and W, PtSe₂, InSe and GaSe were compared. The other properties, the metallic compounds and most of the other contacts weren't.", "properties": {"electron barrier": {"bar": "missed, with an error of 0.23 eV in a change of contact in spectra, against 0.20 for predicting no change, though it met the bar in devices and, over all the spectra, for a change of channel", "least_change_taken_as_resolved": "0.45 eV"}, "hole barrier": {"bar": "missed, with an error of 0.23 eV in a change of contact in spectra, against 0.20 for predicting no change, though it met the bar in devices and, over all the spectra, for a change of channel", "least_change_taken_as_resolved": "0.45 eV"}}, "failed": {"a barrier's change between two contacts, against spectra": "an error in a change of 0.23 eV, against a bar of 0.40 and 0.20 for predicting no change, though it beat that against devices"}}, "limits": "This is an ideal, clean and static contact to an undoped sheet, unlike a metal that is evaporated straight onto one. The free sheet's edges are moved rigidly, which leaves out the contact's screening of the gap and the mixing of their states. Barriers read from transistors can be far lower. Only pure Fe, Co and Ni have spin, and no charge density wave is looked for, though a contact's free top layer can relax into one. The sheet can shift one thin slab's work function by up to about 0.3 eV.", "notes": ["its edges are moved with the potential at its middle, so once carriers enter a band that lies on one side, the barriers can be off by about 0.3 eV"], "caution": "Some of these results are doubtful; see the notes after them.", "definitions": "The electron barrier is the sheet's conduction edge less the Fermi level, and the hole barrier the Fermi level less its valence edge. The spacing is between the two facing planes of atoms. The work of separation parts the two without letting either relax.", "free_sheet": {"structure": "Janus 2H", "lattice_A": [3.233, 3.233], "ionisation_energy_eV": 5.216, "electron_affinity_eV": 3.286}, "values": {"electron_barrier_eV": 0.763, "hole_barrier_eV": 1.167, "work_function_of_slab_underside_eV": 5.04, "vacuum_level_change_on_adding_sheet_eV": -0.271, "rigid_work_of_separation_J_per_m2": 0.731, "spacing_between_outer_planes_A": 2.599}, "cells": [{"contact_thickness": "5 planes", "contact_strains": [-0.0193, -0.0193], "area_A2": 63.36, "weight": 0.5, "values": {"electron_barrier_eV": 0.745, "hole_barrier_eV": 1.185, "work_function_of_slab_underside_eV": 5.048, "vacuum_level_change_on_adding_sheet_eV": -0.298, "rigid_work_of_separation_J_per_m2": 0.704, "spacing_between_outer_planes_A": 2.605}, "largest_force_eV_per_A": 0.018, "structure_from_learned_potential": {"cell_A": [[-1.616, 8.4, 0.0], [-6.466, -5.6, 0.0], [0.0, 0.0, 28.103]], "symbols": ["W", "S", "Se", "W", "S", "Se", "W", "S", "Se", "W", "S", "Se", "W", "S", "Se", "W", "S", "Se", "W", "S", "Se", "Cu", "Cu", "Cu", "Cu", "Cu", "Cu", "Cu", "Cu", "Cu", "Cu", "Cu", "Cu", "Cu", "Cu", "Cu", "Cu", "Cu", "Cu", "Cu", "Cu", "Cu", "Cu", "Cu", "Cu", "Cu", "Cu", "Cu", "Cu", "Cu", "Cu", "Cu", "Cu", "Cu", "Cu", "Cu", "Cu", "Cu", "Cu", "Cu", "Cu", "Cu", "Cu", "Cu", "Cu", "Cu", "Cu", "Cu", "Cu", "Cu", "Cu", "Cu", "Cu", "Cu", "Cu", "Cu", "Cu", "Cu", "Cu", "Cu", "Cu"], "positions_A": [[-7.618, 1.037, 19.565], [-7.621, 2.904, 21.103], [-7.627, 2.9, 17.878], [-9.239, 3.836, 19.563], [-9.234, 5.705, 21.095], [-9.242, 5.702, 17.867], [-6.004, 3.834, 19.559], [-6.006, 5.701, 21.095], [-5.998, 5.696, 17.868], [-7.619, 6.636, 19.55], [-7.616, 8.499, 21.096], [-7.618, 8.511, 17.868], [-2.771, 3.836, 19.558], [-2.769, 5.7, 21.103], [-2.764, 5.706, 17.877], [-4.386, 6.632, 19.563], [-4.387, 8.5, 21.101], [-4.381, 8.494, 17.874], [-6.001, 9.435, 19.557], [-6.003, 11.301, 21.098], [-6.003, 11.302, 17.87], [0.013, 0.004, 15.33], [-0.816, 4.194, 15.269], [-1.606, 1.888, 15.289], [-2.431, -0.443, 15.322], [-3.253, -2.785, 15.288], [-2.441, 6.064, 15.326], [-3.249, 3.74, 15.258], [-4.037, 1.41, 15.254], [-4.858, -0.924, 15.258], [-5.648, -3.26, 15.265], [-5.652, 3.26, 15.266], [-6.465, 0.916, 15.303], [-6.735, 2.333, 13.227], [-5.927, -1.867, 13.227], [-0.269, 1.4, 13.227], [-1.078, -0.933, 13.227], [-3.502, 5.133, 13.227], [-1.078, 5.6, 13.227], [-1.886, 3.266, 13.227], [-2.694, 0.933, 13.227], [-3.502, -1.4, 13.227], [-4.311, -3.733, 13.227], [-4.311, 2.8, 13.227], [-5.119, 0.467, 13.227], [-5.388, 1.867, 11.154], [-4.58, -2.333, 11.154], [-7.005, 3.733, 11.154], [-7.813, 1.4, 11.154], [-2.155, 4.666, 11.154], [-6.197, -0.467, 11.154], [-7.005, -2.8, 11.154], [-1.347, 0.467, 11.154], [-2.155, -1.867, 11.154], [-4.58, 4.2, 11.154], [-2.964, 2.333, 11.154], [-3.772, 0.0, 11.154], [-4.041, 1.4, 9.075], [-4.85, 5.6, 9.075], [-5.658, 3.266, 9.075], [-6.466, 0.933, 9.075], [-0.808, 4.2, 9.075], [-4.85, -0.933, 9.075], [-5.658, -3.266, 9.075], [0.0, 0.0, 9.075], [-2.425, 6.066, 9.075], [-3.233, 3.733, 9.075], [-1.616, 1.867, 9.075], [-2.425, -0.467, 9.075], [-2.694, 0.933, 7.0], [-3.502, 5.133, 7.0], [-4.311, 2.8, 7.0], [-5.119, 0.467, 7.0], [-5.927, -1.867, 7.0], [-3.502, -1.4, 7.0], [-5.927, 4.666, 7.0], [-6.735, 2.333, 7.0], [-1.078, 5.6, 7.0], [-1.886, 3.266, 7.0], [-0.269, 1.4, 7.0], [-1.078, -0.933, 7.0]]}, "structure_after_dft": {"cell_A": [[-1.616, 8.4, 0.0], [-6.466, -5.6, 0.0], [0.0, 0.0, 28.103]], "symbols": ["W", "S", "Se", "W", "S", "Se", "W", "S", "Se", "W", "S", "Se", "W", "S", "Se", "W", "S", "Se", "W", "S", "Se", "Cu", "Cu", "Cu", "Cu", "Cu", "Cu", "Cu", "Cu", "Cu", "Cu", "Cu", "Cu", "Cu", "Cu", "Cu", "Cu", "Cu", "Cu", "Cu", "Cu", "Cu", "Cu", "Cu", "Cu", "Cu", "Cu", "Cu", "Cu", "Cu", "Cu", "Cu", "Cu", "Cu", "Cu", "Cu", "Cu", "Cu", "Cu", "Cu", "Cu", "Cu", "Cu", "Cu", "Cu", "Cu", "Cu", "Cu", "Cu", "Cu", "Cu", "Cu", "Cu", "Cu", "Cu", "Cu", "Cu", "Cu", "Cu", "Cu", "Cu"], "positions_A": [[-7.611, 1.044, 19.614], [-7.614, 2.912, 21.138], [-7.627, 2.906, 17.901], [-9.232, 3.842, 19.61], [-9.229, 5.713, 21.131], [-9.231, 5.706, 17.886], [-6.0, 3.842, 19.602], [-6.002, 5.706, 21.133], [-5.992, 5.706, 17.886], [-7.612, 6.642, 19.6], [-7.608, 8.505, 21.133], [-7.617, 8.517, 17.888], [-2.762, 3.843, 19.6], [-2.763, 5.704, 21.138], [-2.753, 5.718, 17.901], [-4.38, 6.637, 19.61], [-4.384, 8.506, 21.135], [-4.372, 8.493, 17.896], [-5.996, 9.439, 19.599], [-5.997, 11.307, 21.127], [-5.998, 11.31, 17.886], [0.019, -0.005, 15.346], [-0.816, 4.196, 15.27], [-1.605, 1.887, 15.283], [-2.424, -0.442, 15.334], [-3.253, -2.797, 15.283], [-2.446, 6.06, 15.346], [-3.249, 3.734, 15.252], [-4.031, 1.407, 15.247], [-4.847, -0.931, 15.259], [-5.651, -3.268, 15.263], [-5.649, 3.25, 15.262], [-6.456, 0.91, 15.305], [-6.735, 2.333, 13.22], [-5.927, -1.867, 13.22], [-0.269, 1.4, 13.22], [-1.078, -0.933, 13.22], [-3.502, 5.133, 13.22], [-1.078, 5.6, 13.22], [-1.886, 3.266, 13.22], [-2.694, 0.933, 13.22], [-3.502, -1.4, 13.22], [-4.311, -3.733, 13.22], [-4.311, 2.8, 13.22], [-5.119, 0.467, 13.22], [-5.388, 1.867, 11.145], [-4.58, -2.333, 11.145], [-7.005, 3.733, 11.145], [-7.813, 1.4, 11.145], [-2.155, 4.666, 11.145], [-6.197, -0.467, 11.145], [-7.005, -2.8, 11.145], [-1.347, 0.467, 11.145], [-2.155, -1.867, 11.145], [-4.58, 4.2, 11.145], [-2.964, 2.333, 11.145], [-3.772, 0.0, 11.145], [-4.041, 1.4, 9.068], [-4.85, 5.6, 9.068], [-5.658, 3.266, 9.068], [-6.466, 0.933, 9.068], [-0.808, 4.2, 9.068], [-4.85, -0.933, 9.068], [-5.658, -3.266, 9.068], [0.0, 0.0, 9.068], [-2.425, 6.066, 9.068], [-3.233, 3.733, 9.068], [-1.616, 1.867, 9.068], [-2.425, -0.467, 9.068], [-2.694, 0.933, 6.991], [-3.502, 5.133, 6.991], [-4.311, 2.8, 6.991], [-5.119, 0.467, 6.991], [-5.927, -1.867, 6.991], [-3.502, -1.4, 6.991], [-5.927, 4.666, 6.991], [-6.735, 2.333, 6.991], [-1.078, 5.6, 6.991], [-1.886, 3.266, 6.991], [-0.269, 1.4, 6.991], [-1.078, -0.933, 6.991]]}}, {"contact_thickness": "6 planes", "contact_strains": [-0.0193, -0.0193], "area_A2": 63.36, "weight": 0.5, "values": {"electron_barrier_eV": 0.781, "hole_barrier_eV": 1.149, "work_function_of_slab_underside_eV": 5.032, "vacuum_level_change_on_adding_sheet_eV": -0.243, "rigid_work_of_separation_J_per_m2": 0.757, "spacing_between_outer_planes_A": 2.593}, "largest_force_eV_per_A": 0.022, "structure_from_learned_potential": {"cell_A": [[-1.616, 8.4, 0.0], [-6.466, -5.6, 0.0], [0.0, 0.0, 30.192]], "symbols": ["W", "S", "Se", "W", "S", "Se", "W", "S", "Se", "W", "S", "Se", "W", "S", "Se", "W", "S", "Se", "W", "S", "Se", "Cu", "Cu", "Cu", "Cu", "Cu", "Cu", "Cu", "Cu", "Cu", "Cu", "Cu", "Cu", "Cu", "Cu", "Cu", "Cu", "Cu", "Cu", "Cu", "Cu", "Cu", "Cu", "Cu", "Cu", "Cu", "Cu", "Cu", "Cu", "Cu", "Cu", "Cu", "Cu", "Cu", "Cu", "Cu", "Cu", "Cu", "Cu", "Cu", "Cu", "Cu", "Cu", "Cu", "Cu", "Cu", "Cu", "Cu", "Cu", "Cu", "Cu", "Cu", "Cu", "Cu", "Cu", "Cu", "Cu", "Cu", "Cu", "Cu", "Cu", "Cu", "Cu", "Cu", "Cu", "Cu", "Cu", "Cu", "Cu", "Cu", "Cu", "Cu", "Cu"], "positions_A": [[-7.616, 1.035, 21.655], [-7.619, 2.902, 23.192], [-7.626, 2.899, 19.967], [-9.237, 3.835, 21.652], [-9.233, 5.704, 23.184], [-9.24, 5.7, 19.956], [-6.002, 3.832, 21.648], [-6.005, 5.7, 23.184], [-5.996, 5.694, 19.957], [-7.618, 6.635, 21.639], [-7.614, 8.498, 23.185], [-7.616, 8.51, 19.957], [-2.77, 3.834, 21.648], [-2.767, 5.699, 23.192], [-2.762, 5.705, 19.966], [-4.384, 6.631, 21.652], [-4.386, 8.498, 23.19], [-4.379, 8.492, 19.963], [-6.0, 9.434, 21.646], [-6.001, 11.299, 23.187], [-6.001, 11.3, 19.959], [0.013, 0.004, 17.418], [-0.816, 4.194, 17.358], [-1.606, 1.888, 17.378], [-2.431, -0.443, 17.411], [-3.253, -2.785, 17.377], [-2.441, 6.064, 17.415], [-3.249, 3.74, 17.347], [-4.037, 1.41, 17.343], [-4.858, -0.924, 17.347], [-5.648, -3.26, 17.354], [-5.652, 3.26, 17.355], [-6.465, 0.916, 17.392], [-6.735, 2.333, 15.315], [-5.927, -1.867, 15.315], [-0.269, 1.4, 15.315], [-1.078, -0.933, 15.315], [-3.502, 5.133, 15.315], [-1.078, 5.6, 15.315], [-1.886, 3.266, 15.315], [-2.694, 0.933, 15.315], [-3.502, -1.4, 15.315], [-4.311, -3.733, 15.315], [-4.311, 2.8, 15.315], [-5.119, 0.467, 15.315], [-5.388, 1.867, 13.24], [-4.58, -2.333, 13.24], [-7.005, 3.733, 13.24], [-7.813, 1.4, 13.24], [-2.155, 4.666, 13.24], [-6.197, -0.467, 13.24], [-7.005, -2.8, 13.24], [-1.347, 0.467, 13.24], [-2.155, -1.867, 13.24], [-4.58, 4.2, 13.24], [-2.964, 2.333, 13.24], [-3.772, 0.0, 13.24], [-4.041, 1.4, 11.156], [-4.85, 5.6, 11.156], [-5.658, 3.266, 11.156], [-6.466, 0.933, 11.156], [-0.808, 4.2, 11.156], [-4.85, -0.933, 11.156], [-5.658, -3.266, 11.156], [0.0, 0.0, 11.156], [-2.425, 6.066, 11.156], [-3.233, 3.733, 11.156], [-1.616, 1.867, 11.156], [-2.425, -0.467, 11.156], [-2.694, 0.933, 9.075], [-3.502, 5.133, 9.075], [-4.311, 2.8, 9.075], [-5.119, 0.467, 9.075], [-5.927, -1.867, 9.075], [-3.502, -1.4, 9.075], [-5.927, 4.666, 9.075], [-6.735, 2.333, 9.075], [-1.078, 5.6, 9.075], [-1.886, 3.266, 9.075], [-0.269, 1.4, 9.075], [-1.078, -0.933, 9.075], [-1.347, 0.467, 7.0], [-2.155, 4.666, 7.0], [-2.964, 2.333, 7.0], [-3.772, 0.0, 7.0], [-4.58, -2.333, 7.0], [-3.772, 6.533, 7.0], [-4.58, 4.2, 7.0], [-5.388, 1.867, 7.0], [-6.197, -0.467, 7.0], [-7.005, -2.8, 7.0], [-7.005, 3.733, 7.0], [-7.813, 1.4, 7.0]]}, "structure_after_dft": {"cell_A": [[-1.616, 8.4, 0.0], [-6.466, -5.6, 0.0], [0.0, 0.0, 30.192]], "symbols": ["W", "S", "Se", "W", "S", "Se", "W", "S", "Se", "W", "S", "Se", "W", "S", "Se", "W", "S", "Se", "W", "S", "Se", "Cu", "Cu", "Cu", "Cu", "Cu", "Cu", "Cu", "Cu", "Cu", "Cu", "Cu", "Cu", "Cu", "Cu", "Cu", "Cu", "Cu", "Cu", "Cu", "Cu", "Cu", "Cu", "Cu", "Cu", "Cu", "Cu", "Cu", "Cu", "Cu", "Cu", "Cu", "Cu", "Cu", "Cu", "Cu", "Cu", "Cu", "Cu", "Cu", "Cu", "Cu", "Cu", "Cu", "Cu", "Cu", "Cu", "Cu", "Cu", "Cu", "Cu", "Cu", "Cu", "Cu", "Cu", "Cu", "Cu", "Cu", "Cu", "Cu", "Cu", "Cu", "Cu", "Cu", "Cu", "Cu", "Cu", "Cu", "Cu", "Cu", "Cu", "Cu", "Cu"], "positions_A": [[-7.61, 1.042, 21.691], [-7.612, 2.911, 23.216], [-7.626, 2.905, 19.979], [-9.23, 3.841, 21.687], [-9.227, 5.712, 23.209], [-9.229, 5.705, 19.964], [-5.998, 3.841, 21.679], [-6.0, 5.705, 23.21], [-5.99, 5.704, 19.963], [-7.61, 6.641, 21.677], [-7.606, 8.504, 23.21], [-7.615, 8.516, 19.965], [-2.76, 3.841, 21.678], [-2.761, 5.703, 23.215], [-2.751, 5.717, 19.978], [-4.378, 6.636, 21.687], [-4.382, 8.505, 23.213], [-4.37, 8.492, 19.974], [-5.994, 9.438, 21.676], [-5.995, 11.305, 23.204], [-5.997, 11.308, 19.964], [0.019, -0.005, 17.436], [-0.816, 4.196, 17.359], [-1.604, 1.887, 17.371], [-2.424, -0.442, 17.423], [-3.253, -2.797, 17.372], [-2.446, 6.059, 17.434], [-3.249, 3.734, 17.34], [-4.031, 1.406, 17.335], [-4.848, -0.931, 17.348], [-5.651, -3.268, 17.353], [-5.649, 3.25, 17.35], [-6.457, 0.909, 17.393], [-6.735, 2.333, 15.309], [-5.927, -1.867, 15.309], [-0.269, 1.4, 15.309], [-1.078, -0.933, 15.309], [-3.502, 5.133, 15.309], [-1.078, 5.6, 15.309], [-1.886, 3.266, 15.309], [-2.694, 0.933, 15.309], [-3.502, -1.4, 15.309], [-4.311, -3.733, 15.309], [-4.311, 2.8, 15.309], [-5.119, 0.467, 15.309], [-5.388, 1.867, 13.232], [-4.58, -2.333, 13.232], [-7.005, 3.733, 13.232], [-7.813, 1.4, 13.232], [-2.155, 4.666, 13.232], [-6.197, -0.467, 13.232], [-7.005, -2.8, 13.232], [-1.347, 0.467, 13.232], [-2.155, -1.867, 13.232], [-4.58, 4.2, 13.232], [-2.964, 2.333, 13.232], [-3.772, 0.0, 13.232], [-4.041, 1.4, 11.154], [-4.85, 5.6, 11.154], [-5.658, 3.266, 11.154], [-6.466, 0.933, 11.154], [-0.808, 4.2, 11.154], [-4.85, -0.933, 11.154], [-5.658, -3.266, 11.154], [0.0, 0.0, 11.154], [-2.425, 6.066, 11.154], [-3.233, 3.733, 11.154], [-1.616, 1.867, 11.154], [-2.425, -0.467, 11.154], [-2.694, 0.933, 9.073], [-3.502, 5.133, 9.073], [-4.311, 2.8, 9.073], [-5.119, 0.467, 9.073], [-5.927, -1.867, 9.073], [-3.502, -1.4, 9.073], [-5.927, 4.666, 9.073], [-6.735, 2.333, 9.073], [-1.078, 5.6, 9.073], [-1.886, 3.266, 9.073], [-0.269, 1.4, 9.073], [-1.078, -0.933, 9.073], [-1.347, 0.467, 7.002], [-2.155, 4.666, 7.002], [-2.964, 2.333, 7.002], [-3.772, 0.0, 7.002], [-4.58, -2.333, 7.002], [-3.772, 6.533, 7.002], [-4.58, 4.2, 7.002], [-5.388, 1.867, 7.002], [-6.197, -0.467, 7.002], [-7.005, -2.8, 7.002], [-7.005, 3.733, 7.002], [-7.813, 1.4, 7.002]]}}], "notes_on_the_results": {"notes": ["the sheet is polar, so its ionisation energy and affinity are those of the side that faces the contact; on the free sheet's far side the vacuum level differs from that side's by +0.71 eV, in r²SCAN", "some of the sheet's atoms lie about a bond's length from the contact's, so mixed states may lie in its gap"]}, "run_times": ["starting structure from the learned potential PET-MAD, 2 runs (81 to 93 atoms): 51 to 61 s each on 16 vCPUs (AMD EPYC).", "r²SCAN+rVV10 relaxation in our DFT code, 2 runs (81 to 93 atoms): 533 to 654 s each on 16 vCPUs (AMD EPYC, Intel Xeon).", "r²SCAN+rVV10 single point in our DFT code, 2 runs (81 to 93 atoms): 449 to 492 s each on 60 vCPUs (Intel Xeon).", "r²SCAN+rVV10 single points on the whole and its two parts in our DFT code, 2 runs (81 to 93 atoms): 185 to 265 s each on 16 vCPUs (AMD EPYC)."]}